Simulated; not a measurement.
{"formula": "La7Rh5", "space_group": "C2/m", "property": "Bader charges", "method": {"name": "r²SCAN, with Bader's analysis of the density", "program": "our DFT code", "known_error": "In our tests on over 100 crystals, our DFT code's and VASP's mean charges of an element differed by 0.01 e in the median, and by about 0.3 e at most, in perchlorates, where our DFT code's match a calculation with all the electrons."}, "notes": ["Sites are numbered by element in the order of the structure's list, and are given only where an element's atoms differ by 0.05 e or more.", "A Bader charge is not an oxidation state: in a salt it's usually smaller, and in an alloy it also counts how the atoms share the space.", "Our own script averages the atoms' charges, and gives any maximum of the density on a bond between two like atoms of a non-metal or metalloid to those atoms.", "Electrons between the atoms, as in an electride, count as an atom's unless the density has a maximum there."], "values": {"mean_charges_e": {"La": 1.22, "Rh": -1.7}, "charges_of_unlike_sites_e": {"La1": 1.25, "La2": 1.21, "La3": 1.23, "La4": 1.19, "Rh1": -1.66, "Rh2": -1.78, "Rh3": -1.65}, "mean_basin_volumes_Å3": {"La": 25.3, "Rh": 31.1}}, "structure": {"cell": {"a": 13.669, "b": 4.06, "c": 12.455, "beta": 105.9}, "sites": [["La", "2a", 0, 0, 0], ["La", "4i", 0.1552, 0, 0.5525], ["La", "4i", 0.2385, 0, 0.86], ["La", "4i", 0.4578, 0, 0.7148], ["Rh", "2d", 0, 0.5, 0.5], ["Rh", "4i", 0.1934, 0, 0.3121], ["Rh", "4i", 0.386, 0, 0.074]], "relaxed_in": "r²SCAN", "starting_structure": "a calculated one from the Alexandria database"}, "ground_state": {"method": "r²SCAN", "program": "our DFT code", "energy_above_hull_meV_per_atom": 20, "magnetic_order": "none"}, "run_times": {"this_property": ["Our DFT code, r²SCAN single point with Bader charges (12 atoms, 288 k-points): 23 s on 16 vCPUs (AMD EPYC)."]}}